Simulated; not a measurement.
{"property": "adsorption energy", "adsorbate": "Al(OiPr)3", "adsorbate_name": "triisopropoxoaluminium", "adsorbate_formula": "C9H21AlO3", "surface": "bare Cu(111)", "series": ["Adsorption of compounds of Al on bare Cu(111), changing the ligands", "Adsorption of Al(OiPr)3 on the metals, nitrides and oxides that meet in selective deposition, changing the surface"], "definition": "The energy of the slab with one adsorbate, less those of the relaxed clean slab and the free adsorbate, so that a negative one means binding. It has no zero-point, thermal or spin–orbit term.", "method": "Plane-wave PAW DFT, with a dipole correction and Gaussian smearing of 0.2 eV, extrapolated to none. r²SCAN+rVV10 relaxed the slabs at a cutoff of 570 eV with a shifted 2×2 mesh, and their energies are single points with a shifted 3×3 mesh. rev-vdW-DF2 and vdW-DF2 each relaxed the lowest structure and its references again, with no search of its own (so a looser form may be lower in it) and with the slab scaled to its own lattice, at 510 eV (570 for vdW-DF2). The free adsorbate is in a box, at Γ with 0.01 eV of smearing, relaxed from a conformer that the learned potential OrbMol chose. The DFT code's cutoffs are the middle of a smooth edge, and its single points have its search for lower electronic states. The slab's runs have no spin.", "slab": "The slab was cut from the bulk crystal, with 4 atomic layers. The lowest 2 are held at the bulk's places. Its pattern was then repeated in a wider cell. Its cell has 108 Cu, and one adsorbate on one side, which is 0.67 per nm².", "search": "The learned potential PET-MAD with D3 and another learned potential proposed poses from 240 starts and 48 further moves. DFT took a few steps in 10 trials, and went on to relax 4. The search was for the whole molecule, and didn't look for its reactions, whose products may lie much lower. Starts were put in contact, so a barrier may lie between the gas and a structure here.", "known_errors": "Against 16 measured energies of NH₃ and small organic molecules on Cu, Ag, Au and Pt, r²SCAN+rVV10 failed our check. It missed them by 0.22 eV on average (31% of their mean), always binding too strongly, and changes between like cases by 0.22 eV (42%). The other methods' errors in the energies were 11% in rev-vdW-DF2, 34% in vdW-DF2 and 55% in RPBE (4 cases). None of those adsorbates had Al. Against the RPA on its own structures, on Cu, Ru, Mo and TiN, r²SCAN+rVV10 bound molecules more strongly by 0.42 eV on average (44%, in 38 cases), and atoms and radicals by 0.45 eV (12%, in 17). rev-vdW-DF2 did so by 21% and 13%. In 70 random cases, two searches that were at least as thorough as this one differed by over 0.05 eV in five (by up to 1.2 eV, or about 50%), and in a sixth only one of them found a minimum with the molecule whole. So a lower structure is missed in a few per cent or more. In 25 cases, 1.3 to 2 times the area moved the energy by 0.02 eV on average (1%), and 0.19 at most. On ten metallic faces two more held layers moved CO's and O's energies by 0.06 eV on average (2%), and by 0.13 at most.", "notes": ["The energies count from a single molecule, but its vapour can be largely dimers or larger clusters, from which it would bind less strongly."], "adsorption_energy_eV": {"r²SCAN+rVV10": -2.27, "rev-vdW-DF2": -1.76, "vdW-DF2": -1.13}, "agreement": "The 3 functionals agree on the sign. They span 1.14 eV, or 50% of r²SCAN+rVV10's value.", "log10_of_the_desorption_rate_per_s": {"about": "Only an estimate, which takes the binding energy for the barrier. Its prefactor of 1e16 per second is assumed, and could be off by two or three powers of ten. Each 0.1 eV of error in the energy is about another, and r²SCAN+rVV10 mostly binds too strongly, so the true rate is probably higher, and may lie outside the range. A reaction may come first.", "150 °C": {"r²SCAN+rVV10": -11, "range_over_the_functionals": [-11, 3]}, "300 °C": {"r²SCAN+rVV10": -4, "range_over_the_functionals": [-4, 6]}}, "in_r²SCAN+rVV10": {"geometry": {"about": "A bond here is a distance within 0.4 Å of the sum of two covalent radii, or 0.3 Å with H.", "binding": "Its Al is bonded to 1 Cu of the surface; 1 of its O is bonded to 1 Cu of the surface; 1 of its O is bonded to 2 Cu of the surface.", "bonds_to_the_surface": {"adsorbate Al (which had bonds to 3 O) to surface Cu": {"ang": [2.39], "bond_index_ICOBI": [0.4]}, "adsorbate O (which had bonds to 1 C and 1 Al) to surface Cu": {"ang": [2.09, 2.16, 2.31], "bond_index_ICOBI": [0.14, 0.11, 0.09]}}, "height_of_its_lowest_O_over_the_outermost_Cu_ang": 1.9, "its_most_changed_bonds_free_and_adsorbed_ang": {"Al–O": [[1.685, 1.798], [1.685, 1.768], [1.685, 1.705]], "C–O": [[1.42, 1.448], [1.42, 1.436], [1.421, 1.412]], "C–H": [[1.097, 1.114], [1.097, 1.105], [1.093, 1.1], [1.093, 1.1]]}, "largest_move_in_the_slab_but_for_H_ang": {"Cu": 0.19}, "shortest_distance_to_its_periodic_images_ang": 5.26}, "parts_of_the_energy_eV": {"straining_the_slab": 0.2, "straining_the_adsorbate": 1.31, "between_its_periodic_images_without_the_slab": -0.01, "joining_the_two_in_those_shapes": -3.77}, "rVV10's_term_within_the_whole_eV": -0.99, "bader_charges_e": {"net_on_the_adsorbate's_atoms": 0.01, "at_its_closest_bonds_before_and_after": {"adsorbate Al (which had bonds to 3 O)": [2.54, 2.47], "adsorbate O (which had bonds to 1 C and 1 Al)": [-1.43, -1.35], "surface Cu": [-0.03, -0.53]}}, "dipole_of_the_free_adsorbate_debye": 0.01, "work_function_clean_and_covered_eV": [4.94, 4.23], "d_band_centre_of_the_clean_site_from_the_fermi_level_eV": {"Cu": -2.6}, "other_relaxed_structures": [{"binding": "Its Al is bonded to 1 Cu of the surface; 2 of its O are each bonded to 1 Cu of the surface.", "closest_bonds": ["adsorbate Al (which had bonds to 3 O) to surface Cu, 2.48 Å", "adsorbate O (which had bonds to 1 C and 1 Al) to surface Cu, 2.06 Å"], "energy_from_the_same_zero_eV": -2.23}], "structure": {"about": "In Å, from the slab's nearest atom, with z along the outward normal.", "cell_ang": [[13.081, 0.0, 0.0], [-6.541, 11.329, 0.0], [0.0, 0.0, 30.0]], "adsorbate": ["Al -0.36 2.02 1.96", "C 1.84 -0.57 3.11", "C 0.33 -0.51 3.16", "C -0.31 -1.88 3.14", "O -0.19 0.26 2.06", "H 2.27 0.43 3.07", "H 2.24 -1.09 3.98", "H 2.17 -1.12 2.21", "H 0.03 0.01 4.08", "H 0.00 -2.47 4.01", "H -1.40 -1.81 3.13", "H 0.00 -2.43 2.24", "C 2.39 3.78 4.25", "C 1.31 3.95 3.20", "C 0.50 5.23 3.39", "O 0.46 2.82 3.21", "H 2.96 2.87 4.06", "H 1.94 3.71 5.24", "H 3.07 4.63 4.24", "H 1.81 4.02 2.21", "H 1.14 6.11 3.34", "H -0.26 5.32 2.61", "H 0.00 5.21 4.36", "C -3.18 1.08 3.50", "C -3.19 2.38 2.71", "C -3.07 3.62 3.57", "O -2.11 2.37 1.74", "H -2.27 1.01 4.11", "H -3.22 0.23 2.82", "H -4.04 1.04 4.16", "H -4.12 2.43 2.12", "H -3.91 3.67 4.26", "H -2.14 3.60 4.13", "H -3.08 4.51 2.94"], "nearest_atoms_of_the_slab": ["Cu 0.00 0.00 0.00", "Cu -2.23 1.27 -0.12", "Cu -2.17 3.79 -0.09", "Cu -4.44 2.54 -0.20", "Cu 2.20 3.80 -0.13", "Cu 0.08 2.57 -0.32", "Cu 2.19 -1.26 -0.17", "Cu -0.01 -2.53 -0.17", "Cu -0.01 5.06 -0.16", "Cu -4.40 0.00 -0.17", "Cu 2.18 6.31 -0.16", "Cu 2.19 1.30 -0.16", "Cu -2.22 -1.27 -0.17", "Cu -4.38 5.05 -0.17", "Cu 4.35 0.01 -0.17", "Cu 2.18 -3.77 -0.16", "Cu -2.19 6.31 -0.15", "Cu 4.36 -2.51 -0.16", "Cu -2.19 -3.77 -0.17", "Cu -0.01 -5.03 -0.16", "Cu -6.57 1.26 -0.16", "Cu -0.01 7.56 -0.16", "Cu -6.57 3.80 -0.16", "Cu 4.36 5.06 -0.16", "Cu 4.36 2.53 -0.15"]}}, "as_the_other_functionals_relaxed_it": {"rev-vdW-DF2": {"lattice_longer_by_percent": 1.3, "binding": "Its Al is bonded to 1 Cu of the surface; 2 of its O are each bonded to 1 Cu of the surface.", "bond_from_its_Al_to_Cu_ang": 2.42}, "vdW-DF2": {"lattice_longer_by_percent": 5.4, "binding": "Its Al is bonded to 1 Cu of the surface; 2 of its O are each bonded to 1 Cu of the surface.", "bond_from_its_Al_to_Cu_ang": 2.56}}, "orbital_levels_from_the_vacuum_eV": {"about": "An empty level within 1.2 eV of the vacuum is left out.", "r²SCAN+rVV10": {"free_adsorbate": {"highest_filled": -6.57}}}, "runs_below": "They are those on the slab with its adsorbate, and any that ran out of memory. The references' had like inputs, and are left out with their warnings. The first steps were stopped after six on purpose, which the DFT code can call a failure.", "run_times": ["run in the DFT code that needed more memory, 2 runs: 47 to 202 s each on 8 vCPUs (AMD EPYC, Intel Xeon).", "relaxations with a learned potential, and not DFT (142 atoms): 70 s on one shared H100.", "search for poses with the learned potential PET-MAD-S 1.6.0 and D3 (142 atoms): 1,567 s on 16 vCPUs (Intel Xeon).", "r²SCAN+rVV10 first steps from several poses in the DFT code, 3 runs (142 atoms): 1,174 to 3,818 s each on 8 vCPUs (AMD EPYC).", "r²SCAN+rVV10 relaxation, 4 runs (142 atoms): 1,502 to 2,304 s each on 8 vCPUs (AMD EPYC, Intel Xeon).", "r²SCAN+rVV10 single point, 3 runs (142 atoms): 644 to 1,320 s each on 16 vCPUs (AMD EPYC).", "rev-vdW-DF2 relaxation (142 atoms): 640 s on 8 vCPUs (AMD EPYC).", "rev-vdW-DF2 single point (142 atoms): 276 s on 16 vCPUs (Intel Xeon).", "vdW-DF2 relaxation (142 atoms): 669 s on 16 vCPUs (AMD EPYC).", "vdW-DF2 single point (142 atoms): 175 s on 32 vCPUs (AMD EPYC)."]}